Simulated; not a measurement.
{"formula": "MgHgTe2", "space_group": "C2/c", "property": "Bader charges", "method": {"name": "r²SCAN+rVV10, with Bader's analysis of the density", "program": "our DFT code", "known_error": "In our tests on over 100 crystals, our DFT code's and VASP's mean charges of an element differed by 0.01 e in the median, and by about 0.3 e at most, in perchlorates, where our DFT code's match a calculation with all the electrons."}, "notes": ["A Bader charge is not an oxidation state: in a salt it's usually smaller, and in an alloy it also counts how the atoms share the space.", "Our own script averages the atoms' charges, and gives any maximum of the density on a bond between two like atoms of a non-metal or metalloid to those atoms.", "The values leave out spin–orbit coupling.", "The remaining notes are on the crystal's structure and ground state.", "The gap in r²SCAN+rVV10 is typically 20 to 30% too narrow, by our tests."], "caution": "The crystal's structure or ground state is in some doubt; see the notes after the results.", "structure": {"cell": {"a": 7.536, "b": 4.807, "c": 14.109, "beta": 99.34}, "sites": [["Mg", "4e", 0, 0.2328, 0.25], ["Hg", "4c", 0.25, 0.25, 0], ["Te", "8f", 0.1783, 0.1132, 0.6328]], "relaxed_in": "r²SCAN+rVV10", "starting_structure": "a calculated one from the Alexandria database"}, "values": {"mean_charges_e": {"Mg": 1.6, "Hg": 0.2, "Te": -0.9}, "mean_basin_volumes_Å3": {"Mg": 7.8, "Hg": 28.7, "Te": 44.8}}, "ground_state": {"method": "r²SCAN+rVV10", "program": "our DFT code", "energy_above_hull_meV_per_atom": 56, "magnetic_order": "none"}, "notes_on_the_results": {"notes": ["The remaining notes are on the crystal's structure and ground state.", "Another structure of this formula, one from Alexandria in space group R3m, lies 45 meV per atom below the crystal."]}, "run_times": {"this_property": ["Our DFT code, r²SCAN+rVV10 single point with Bader charges (8 atoms, 192 k-points): 39 s on 4 vCPUs (AMD EPYC)."]}}